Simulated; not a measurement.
{"material": "amorphous In₇₉W₁₃Si₈ oxide", "nominal_atomic_percent": {"In": 28.88, "O": 63.44, "Si": 2.93, "W": 4.75}, "how_its_cells_were_made": "The learned potential PET-MAD-S 1.6 cooled 6 melts of about 104 atoms (starting temperature 3000 to 3600 K) at 67 to 80 K/ps, with its pressure corrected to DFT's, to 45% of their starting temperature, and then to 300 K in a few ps. VASP, in r²SCAN+rVV10 without spin, then relaxed each glass's atoms and volume at 0 K. Springs kept the hot anions from pairing. So fast a quench leaves more disorder than a real glass has, and the composition may really crystallise or unmix.", "cell": "Number 2 of 6. One cell's values scatter about the glass's.", "atoms_in_the_cell": {"In": 30, "O": 66, "Si": 3, "W": 5}, "structure": {"method": "A learned potential's quench, last relaxed in r²SCAN+rVV10 by our DFT code.", "cubic_cell_side_angstrom": 11.171, "positions_angstrom": {"In": [[10.52, 6.12, 4.71], [1.93, 8.61, 10.52], [6.82, 7.57, 5.89], [11.02, 9.06, 4.14], [10.19, 9.94, 9.09], [4.06, 3.05, 3.91], [7.43, 8.66, 8.77], [9.17, 3.87, 0.48], [0.89, 0.64, 6.79], [9.12, 2.88, 4.05], [9.95, 7.85, 1.32], [10.6, 6.66, 9.78], [3.81, 5.82, 5.78], [7.04, 2.44, 6.38], [6.78, 5.09, 3.42], [1.02, 0.65, 3.64], [1.09, 7.38, 7.06], [1.24, 3.76, 5.76], [6.81, 1.32, 2.31], [4.05, 9.89, 7.74], [6.96, 9.09, 2.93], [6.43, 4.94, 8.47], [8.7, 10.85, 5.72], [7.32, 6.49, 0.22], [1.08, 3.01, 9.61], [5.37, 3.94, 0.42], [3.83, 2.28, 7.4], [5.18, 9.22, 11.1], [4.44, 6.92, 2.73], [9.72, 2.42, 8.09]], "O": [[10.85, 10.91, 5.18], [8.51, 1.85, 0.96], [8.61, 6.08, 5.7], [8.72, 9.86, 7.61], [2.13, 3.73, 3.25], [9.2, 8.35, 10.01], [5.84, 8.8, 7.36], [3.61, 9.51, 9.74], [3.6, 7.7, 4.57], [2.78, 0.48, 7.56], [3.11, 4.16, 0.53], [10.85, 7.26, 3.09], [10.76, 7.93, 5.8], [2.14, 1.58, 10.81], [4.59, 5.08, 3.9], [8.4, 4.14, 7.57], [9.38, 5.95, 0.13], [7.07, 3.35, 4.56], [1.94, 9.81, 4.02], [5.79, 2.95, 7.93], [7.93, 1.45, 8.71], [10.44, 5.94, 7.78], [10.25, 3.12, 10.01], [4.8, 5.03, 9.79], [8.61, 0.97, 3.48], [7.73, 10.64, 1.56], [5.37, 2.79, 2.22], [0.64, 8.43, 8.81], [7.98, 7.76, 1.71], [2.46, 8.97, 6.54], [5.8, 5.68, 1.53], [1.53, 5.86, 5.65], [3.36, 3.75, 5.96], [3.15, 6.87, 10.65], [1.21, 5.23, 9.78], [9.04, 1.81, 6.14], [5.69, 5.87, 6.66], [6.72, 10.51, 10.12], [4.32, 10.15, 5.38], [6.66, 0.34, 5.95], [5.81, 2.06, 10.71], [8.53, 4.29, 2.5], [3.0, 6.4, 7.91], [5.07, 8.7, 1.89], [10.95, 1.24, 2.14], [7.96, 9.12, 4.78], [5.79, 11.03, 3.45], [5.15, 0.52, 8.26], [0.56, 2.84, 7.52], [1.9, 10.15, 0.87], [7.86, 6.58, 8.15], [10.14, 9.86, 2.37], [10.88, 0.56, 8.43], [2.4, 6.39, 2.19], [10.05, 10.95, 11.04], [4.53, 0.07, 0.57], [2.94, 3.59, 8.87], [1.62, 1.77, 5.18], [6.21, 7.71, 10.18], [2.78, 1.18, 2.51], [6.33, 7.11, 3.91], [7.23, 4.49, 10.56], [10.63, 4.07, 4.72], [4.65, 1.59, 5.23], [0.27, 4.46, 1.25], [0.45, 7.58, 0.23]], "Si": [[8.91, 5.68, 7.26], [5.39, 0.17, 4.97], [3.05, 9.15, 5.02]], "W": [[9.49, 0.26, 1.47], [6.4, 0.98, 9.45], [2.83, 0.48, 0.85], [1.92, 4.73, 1.78], [3.04, 5.51, 9.47]]}}, "density": {"method": "The volume that VASP's r²SCAN+rVV10 gave after the learned potential's quench.", "known_error": "It was 4% from the measured density (root mean square) in 45 oxide glasses and dense films.", "g_per_cm3": 6.56}, "thermal_conductivity": {"method": "Calculated by the harmonic theory of Allen and Feldman, in r²SCAN+rVV10 without spin, by our plane-wave PAW DFT code. That relaxed the cell's atoms again at its volume, to 0.003 eV/Å, and found its force constants by perturbation theory, at 500 eV and Γ. They were interpolated to 4×4×4 wavevectors, with the long-ranged forces of the Born charges. A mode's diffusivity sums its couplings to the others by the heat flux, and we gave that sum's delta function a Gaussian's standard deviation of 0.96 meV, which is four spacings of the lower half of the modes. The modes have Bose–Einstein statistics, and the structure is frozen at every temperature. Anharmonicity, the long free paths of sound waves, any electrons' heat and a film's interfaces are left out.", "known_error": "It usually reads low, and it failed its check on films. For about 55 bulk oxide glasses at room temperature, it gave a median 0.8 of the measured value, and 0.65 to 1.1 for eight in ten. About a quarter of those were measured as diffusivities, which we multiplied by our own heat capacities. For 19 oxide and nitride films the median was 0.8 too, but that range was 0.5 to 1.6, and it predicted the changes between one laboratory's films no better than assuming none. In–Zn and In–Ga–Zn oxides read 0.45 to 0.75, and no oxide of Hf or Zr could be checked. Other temperatures are nearly unchecked, and the cold values can be much lower still, as Si₃N₄'s was at 100 K.", "at_300_k_w_per_m_k": 0.625, "along_x_y_and_z_at_300_k_w_per_m_k": [0.621, 0.66, 0.594], "by_temperature_w_per_m_k": {"100 K": 0.375, "150 K": 0.478, "200 K": 0.547, "250 K": 0.593, "300 K": 0.625, "400 K": 0.664, "500 K": 0.686, "600 K": 0.699}}, "dielectric_response": {"method": "Perturbation theory in r²SCAN+rVV10 by our DFT code, on a shifted 2×2×2 mesh, with the ions' part from the harmonic modes at Γ. One soft mode can dominate that part in a cell.", "known_error": "These weren't themselves checked against measurements. In 356 oxide cells both constants were a median 2% above those of a method in VASP, whose static constant erred by about 25% against measured oxides. That one was 1.6 to 1.8 times too high for five of nine films with much La or Zr, and only 0.4 to 0.6 of the four highest measured constants, those of Nb₂O₅, SrTa₂O₆, LaLuO₃ and a bismuth borate.", "electronic_dielectric_constant": 4.1, "static_dielectric_constant": 13.7, "mean_born_charges_e": {"In": 3.33, "O": -2.04, "Si": 3.3, "W": 4.99}}, "run_times": ["r²SCAN+rVV10 relaxation, perturbation theory with a field and Allen–Feldman sums in our DFT code (104 atoms): 649 s on 16 vCPUs (AMD EPYC)."]}